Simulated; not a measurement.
{"subject": "Segregation of B as an interstitial to the Σ5 (310)[001] symmetric tilt boundary of CuAl2 (θ phase)", "series": ["Guests as interstitials at the Σ5 (310)[001] symmetric tilt boundary of CuAl2 (θ phase), in which the guest changes", "B as an interstitial at the grain boundaries of CuAl2 (θ phase), in which the boundary changes"], "method": "Plane-wave PAW r²SCAN, at a cutoff of 450 eV, with no spin–orbit coupling, zero-point energy or entropy. The periodic cell has 168 sites and one guest for every 0.91 nm² of the boundary, 9.6 Å from its images. Its size is fixed, and its second boundary, whose atoms are held, is 13.4 Å away. The learned potential PET-MAD proposed forms at the boundary from 66 starts. r²SCAN relaxed 6 of those forms, mostly the likeliest to be lowest. The perfect crystal, in a cell of 96 sites, was searched likewise. The potential also started the guest on the host's sites, with that atom pushed into a hole or onto the face, and in further holes. Forms that DFT found lower from those are included. Throughout, the perfect crystal included, the guest is an added atom. It may prefer another sort of site, which isn't compared here. A guest beside a vacancy wasn't tried, and a large one may lie lower there. Relaxations ran to 0.015 eV/Å, looser than the program's default, on 4 k-points with a Gaussian smearing of 0.25 eV. Each energy is a single point on 23 k-points, at a smearing of 0.15 eV, with a search for lower electronic states, extrapolated to no smearing. In those the program solves a few k-points and interpolates to the rest, which isn't its default, and the search's trials take a coarser mesh. The other cells' meshes are about as dense. The other methods are such single points on r²SCAN's lowest structures, scaled to their own volume of CuAl2: PBEsol (360 eV, lengths × 1.0011) and RPBE (360 eV, lengths × 1.0199). Neighbours are an element's atoms up to 1.25 times as far as its nearest. A Bader charge is left out where the program warned that the basins are ill-defined. A segregation energy is a form's energy less that of the guest's lowest form in the perfect crystal, so a negative one means that the boundary binds it. Whether the guest would dissolve or precipitate isn't tested.", "known_errors": "In our tests on 6 cases in conducting compounds, twice the area moved the lowest segregation energy by 0.03 eV on average (3% of the mean size, and at most 0.05 eV), and the change in the work of separation by 0.02 eV on average (2% of the mean size, and at most 0.03 eV). Harder searches on other potentials found a form over 0.05 eV lower, in the bulk or at the boundary, in 1 of 20 random cases, and on the faces in 1 of 20. The wider cells were of NiAl, RuAl and TiN, the searches were in those, ZrN and TaN, and neither had a silicide or an antisite. An added guest in a conducting compound has many forms. ", "lab_check": "Too few measurements could be compared to pass or fail our segregation energies in conducting compounds. Against the only one, a loosely measured free energy in NiAl, r²SCAN bound the guest too strongly, by 438% of the measured size.", "clean_boundary": {"method": "r²SCAN", "crystal": "θ phase", "sigma": 5, "disorientation_deg": 36.87, "energy_J_m2": 0.273, "excess_volume_A": 0.07, "work_of_separation_J_m2": 2.49, "roomiest_hole_radius_A": 1.96, "roomiest_hole_radius_in_the_bulk_A": 1.85, "repeat_in_coincidence_cells": 1, "found_by": "A search of 829 trials on interatomic potentials, ranked by the learned PET-MAD, varied the grains' slide, the boundary's number of atoms and its repeat, at the crystal's composition. r²SCAN relaxed the lowest candidates, and this is the lowest of those that ended soundly, or the simplest that ties with it."}, "in_the_perfect_crystal": [{"form": "interstitial", "r²SCAN": {"nearest_site_of_the_clean_cell_A": 1.43, "guest_to_neighbours_A": {"Al": [2.01, 2.11, 2.11, 2.31, 2.38], "Cu": [2.34, 2.34]}, "guest_Voronoi_volume_A3": 10.2, "largest_move_of_the_host_A": 0.59, "guest_Bader_charge_e": -2.77}}, {"form": "interstitial", "r²SCAN": {"nearest_site_of_the_clean_cell_A": 1.49, "guest_to_neighbours_A": {"Al": [2.07, 2.12, 2.12, 2.43, 2.44], "Cu": [2.44, 2.44, 2.44, 2.45]}, "guest_Voronoi_volume_A3": 9.8, "largest_move_of_the_host_A": 0.58, "guest_Bader_charge_e": -2.59, "above_the_lowest_eV": 0.23}}], "at_the_boundary": [{"form": "interstitial, 1.1 Å from the plane", "such_places_per_nm2": 8.78, "r²SCAN": {"nearest_site_of_the_clean_cell_A": 1.52, "guest_to_neighbours_A": {"Al": [2.11, 2.12, 2.22, 2.25, 2.32, 2.59], "Cu": [2.21]}, "guest_Voronoi_volume_A3": 10.7, "largest_move_of_the_host_A": 0.71, "segregation_energy_eV": -0.31}}, {"form": "interstitial, on the plane", "such_places_per_nm2": 4.39, "r²SCAN": {"nearest_site_of_the_clean_cell_A": 1.49, "guest_to_neighbours_A": {"Al": [2.05, 2.08, 2.23, 2.31, 2.32, 2.49, 2.5]}, "guest_Voronoi_volume_A3": 10.7, "largest_move_of_the_host_A": 0.96, "guest_Bader_charge_e": -3.55, "segregation_energy_eV": -0.29}}, {"form": "interstitial, 1.6 Å from the plane", "such_places_per_nm2": 4.39, "r²SCAN": {"nearest_site_of_the_clean_cell_A": 1.72, "guest_to_neighbours_A": {"Al": [2.13, 2.16, 2.17, 2.47, 2.49], "Cu": [2.34, 2.35, 2.43, 2.45]}, "guest_Voronoi_volume_A3": 9.9, "largest_move_of_the_host_A": 0.44, "guest_Bader_charge_e": -2.47, "segregation_energy_eV": -0.08}}, {"form": "interstitial, 3.3 Å from the plane", "such_places_per_nm2": 8.78, "r²SCAN": {"nearest_site_of_the_clean_cell_A": 1.49, "guest_to_neighbours_A": {"Al": [2.01, 2.09, 2.13, 2.29, 2.39], "Cu": [2.26, 2.31]}, "guest_Voronoi_volume_A3": 10.1, "largest_move_of_the_host_A": 0.53, "guest_Bader_charge_e": -2.75, "segregation_energy_eV": -0.07}}, {"form": "interstitial, 0.3 Å from the plane", "such_places_per_nm2": 2.2, "r²SCAN": {"nearest_site_of_the_clean_cell_A": 1.3, "guest_to_neighbours_A": {"Al": [2.07, 2.12, 2.24, 2.24], "Cu": [2.16, 2.16, 2.62, 2.63]}, "guest_Voronoi_volume_A3": 10.6, "largest_move_of_the_host_A": 0.97, "guest_Bader_charge_e": -2.36, "segregation_energy_eV": 0.02}}], "lowest_form": {"segregation_energy_eV": {"r²SCAN": -0.31, "PBEsol": -0.34, "RPBE": -0.26}, "agreement": "The methods agree on the sign. In r²SCAN, PBEsol and RPBE the boundary binds the guest. They span 0.08 eV, or 24% of the largest."}, "cohesion": {"method": "The cell is parted at a cut whose work is within 3% of the least that was found for the clean boundary, by 13 Å of vacuum, with a dipole correction, and relaxed. The change in the work of separation is the guest's energy on the faces less that in its lowest form at the boundary (Rice and Wang's measure), so a positive one strengthens it and a negative one embrittles it. This is ideal brittle parting, with no plasticity, and it matters only as far as the guest gathers there. r²SCAN relaxed 8 of the potential's forms on the faces.", "lab_check": "Too few measurements could be compared to pass or fail our changes to cohesion in conducting compounds. r²SCAN had the right sign for 0 of 2 guests that mechanical tests find to strengthen NiAl's boundaries, or for 2 of 2 with the guest left where the cut finds it. No other compound was checked.", "doubts": ["Some of these results are doubtful; see the notes after them."], "with_the_guest_in_its_lowest_form_on_or_just_under_either_face": {"form": "added, 0.8 Å beneath the outermost plane of a face that ends in Al and Cu, though open to the vacuum, with an atom or more of the host on another's site", "r²SCAN": {"site_without_the_guest": {"neighbours": "2 Cu at a mean 2.57 Å and 8 Al at a mean 2.93 Å"}, "guest_to_the_pushed_atom_A": 4.34, "guest_off_that_site_A": 1.24, "guest_to_neighbours_A": {"Al": [2.12, 2.15, 2.17, 2.18, 2.19], "Cu": [2.31]}, "largest_move_of_the_host_but_for_the_pushed_atom_A": 1.74, "change_in_work_function_eV": -0.16, "segregation_energy_eV": -0.78}}, "with_the_guest_left_where_that_cut_finds_it": {"form": "added, 0.6 Å beneath the outermost plane of a face that ends in Al and Cu, though open to the vacuum, near a site of Al, whose atom it has pushed out", "r²SCAN": {"site_without_the_guest": {"neighbours": "2 Cu at a mean 2.58 Å and 4 Al at a mean 2.70 Å"}, "guest_to_the_pushed_atom_A": 2.21, "guest_off_that_site_A": 0.73, "guest_to_neighbours_A": {"Al": [2.17, 2.21, 2.23, 2.24, 2.25], "Cu": [2.38, 2.38]}, "largest_move_of_the_host_but_for_the_pushed_atom_A": 0.25, "guest_Bader_charge_e": -2.91, "change_in_work_function_eV": -0.04, "segregation_energy_eV": -0.51}, "change_in_work_of_separation_eV_per_guest": {"r²SCAN": -0.19, "PBEsol": -0.18, "RPBE": -0.14}}, "notes_on_the_results": {"doubts": ["In a form that counts on the faces, the pushed Al atom lies 4.3 Å from the guest. So they're nearly two separate defects, which may gain more by parting further than was allowed."]}}, "structure": {"about": "The lowest form at the boundary, relaxed in r²SCAN, in Å, from the guest outwards. The boundary is normal to z.", "cell": [[9.599, 0.0, 0.0], [-2.4, 9.489, 0.0], [0.0, 0.0, 26.702]], "atoms": "B 0.00 0.00 0.00; Al 1.64 -0.17 -1.31; Al -1.03 0.21 1.84; Cu 0.22 2.01 -0.91; Al -0.98 -1.95 -0.39; Al 1.29 1.45 1.13; Al 1.40 -1.48 1.11; Al -0.95 0.37 -2.38; Cu -2.14 2.06 -0.88; Cu 0.26 -1.89 -2.73; Cu 2.69 2.05 -0.81; Al -3.37 -0.21 -1.14; Al -0.99 3.39 1.13; Al -0.98 -2.25 2.81; Al 1.41 -0.20 3.47; Al -3.32 1.45 1.13; Cu 0.20 2.06 3.19; Cu -2.14 -1.84 -2.66; Al -3.41 -1.53 1.18; Cu 0.23 -3.74 1.12; Al 1.41 -3.48 -1.12; Al 3.79 0.45 1.13; Al 1.48 2.25 -3.09; Cu 2.67 -1.86 -2.69; Cu -2.17 2.06 3.15; Al 3.84 -2.02 -0.38; Al 1.41 4.20 -0.46; Al -0.94 3.64 -2.40; Cu -2.18 -3.74 1.13; Al 1.45 -0.21 -4.25; Cu 2.63 2.00 3.09; Al 3.93 0.48 -2.52; Cu 2.61 -3.74 1.15; Al -3.39 -0.18 3.49; Al -0.98 0.44 4.81; Al -3.36 -3.45 -1.10; Cu -4.57 2.02 -0.84; Al 3.80 -2.03 2.67; Al -3.34 2.24 -3.09; Al 1.44 -3.47 3.41; Al -0.95 -4.08 -2.95; Al -0.95 1.62 -4.82; Al 3.82 3.41 1.14; Al 1.43 4.23 2.78; Al -0.95 -1.57 -4.93; Cu 0.23 -1.83 5.01; Al -3.33 -0.21 -4.25; Al -3.38 4.22 -0.48; Al 1.47 -3.39 -4.36; Cu -2.18 -1.83 4.99; Al 3.87 3.64 -2.38; Cu 2.63 -1.81 4.95; Cu -4.62 2.01 3.09; Al -3.41 -3.49 3.42; Cu 5.05 -1.83 -2.66; Al 1.43 2.26 5.37; Cu 0.26 3.88 -4.60; Al -0.97 3.66 4.70; Al -3.39 4.22 2.77; Al 3.81 0.47 4.76; Al 3.85 -4.08 -2.93; Cu 5.01 -3.76 1.14; Cu -2.14 3.88 -4.61; Al -3.34 -3.35 -4.33; Al 3.86 1.66 -4.88; Al 3.87 -1.56 -4.92; Cu 0.26 0.07 -6.46; Cu 2.65 3.90 -4.60; Al 1.44 -0.19 6.54; Al -0.97 -4.07 5.24; Al -3.39 2.25 5.37; Al 1.45 2.31 -6.20; Cu -2.14 0.07 -6.48; Cu 2.66 0.07 -6.47; Al 3.83 3.61 4.66; Al 1.47 -2.16 -6.76; Cu 5.01 -1.81 4.96; Al -3.36 -0.18 6.54; Al -0.94 -3.97 -6.17; Al -3.34 2.31 -6.22; Al -0.96 1.67 7.18; Al -0.97 -1.56 7.24; Cu -4.54 3.90 -4.61; Al 1.43 -3.35 6.63; Al 3.83 -4.05 5.24; Al -3.33 -2.16 -6.75; Cu -4.54 0.07 -6.48; Cu 0.24 3.91 6.91; Al -0.94 4.17 -6.84; Al -3.38 -3.35 6.63; Cu -2.17 3.90 6.90; Al -0.94 1.73 -7.99; Al 3.86 -3.96 -6.16; Al 3.84 1.66 7.15; Al -0.93 -1.45 -8.13; Al 3.83 -1.55 7.21; Cu 2.63 3.90 6.88; Cu 0.25 0.08 8.78; Al 1.46 0.35 -8.68; Al 1.45 2.32 8.50; Cu -2.15 0.08 8.78; Al 3.87 1.73 -7.99; Al 3.87 -1.45 -8.13; Cu -4.56 3.90 6.89; Cu 2.65 0.08 8.77; Cu 0.26 -3.69 -8.42; Al -3.34 0.35 -8.69; Al -0.95 -3.96 8.46; Al 1.47 3.54 -8.59; Al 1.46 -2.15 9.05; Al -3.36 2.32 8.51; Cu -2.13 -3.69 -8.43; Cu 2.67 -3.69 -8.42; Al -5.74 4.17 -6.84; Al -3.33 3.55 -8.60; Al -3.34 -2.16 9.04; Cu -4.55 0.07 8.77; Al -0.95 4.18 9.13; Al 3.85 -3.95 8.45; Al 1.47 -2.03 -9.96; Cu 0.29 1.98 -10.22; Al -0.94 1.74 10.29; Cu 5.06 -3.69 -8.42; Al -0.95 -1.45 10.42; Al -0.93 -0.21 -10.56; Cu -2.16 1.98 -10.22; Al -3.33 -2.03 -9.96; Cu 2.64 1.98 -10.22; Al -0.93 4.19 -9.94; Al 1.46 0.36 10.99; Al 3.86 1.74 10.29; Al 3.86 -1.45 10.42; Al 3.87 -0.21 -10.56; Al -0.93 -3.44 -10.69; Cu 0.26 -3.68 10.72; Cu -4.51 1.98 -10.22; Al -3.34 0.36 10.99; Cu -2.14 -3.69 10.72; Al 1.47 3.55 10.88; Al -5.76 4.18 9.13; Cu 2.67 -3.68 10.71; Al 3.87 -3.44 -10.69; Al -3.33 3.54 10.89; Al -5.73 4.19 -9.93; Al 1.47 0.63 -12.20; Cu 0.27 -1.70 -12.20; Cu 5.06 -3.68 10.71; Al -0.93 2.47 -12.20; Cu -2.14 -1.70 -12.20; Al 1.47 -2.03 12.26; Cu 2.66 -1.70 -12.20; Al -3.33 0.63 -12.20; Cu 0.29 1.98 12.51; Al 1.47 3.62 -12.20; Cu -2.16 1.98 12.51; Al -3.33 -2.03 12.26; Al -0.93 -0.21 12.86; Al 1.47 -3.95 -12.20; Cu 2.64 1.98 12.51; Al -0.93 4.19 12.23; Al 3.87 2.47 -12.20; Al -3.33 3.62 -12.20; Al -3.33 -3.95 -12.20; Cu 5.07 -1.70 -12.20; Al 3.87 -0.21 12.86; Cu -4.51 1.98 12.51; Al -0.93 -3.44 12.98; Al 3.87 -3.44 12.98; Al -5.74 4.19 12.23"}, "run_times": ["relaxations with the learned potential PET-MAD, which propose the guest's sites, 4 runs (96 to 168 atoms): 154 to 320 s each on 16 vCPUs (AMD EPYC, Intel Xeon).", "r²SCAN relaxation, 40 runs (96 to 169 atoms): 84 to 1,478 s each on 8 vCPUs (AMD EPYC, AMD EPYC 9755, Intel Xeon).", "r²SCAN single point, with a search for lower electronic states, in the DFT code, 3 runs (96 to 97 atoms): 322 to 406 s each on 8 vCPUs (AMD EPYC).", "PBEsol stresses of the perfect crystal, for its lattice, in the DFT code (6 atoms): 51 s on 16 vCPUs (AMD EPYC).", "PBEsol single point, with a search for lower electronic states, in the DFT code, 2 runs (96 to 97 atoms): 158 to 214 s each on 8 vCPUs (AMD EPYC).", "RPBE stresses of the perfect crystal, for its lattice, in the DFT code (6 atoms): 49 s on 16 vCPUs (AMD EPYC).", "RPBE single point, with a search for lower electronic states, in the DFT code, 2 runs (96 to 97 atoms): 138 to 186 s each on 8 vCPUs (AMD EPYC).", "r²SCAN single point, with a search for lower electronic states, in the DFT code, 8 runs (168 to 169 atoms): 463 to 1,191 s each on 16 vCPUs (AMD EPYC, Intel Xeon).", "PBEsol single point, with a search for lower electronic states, in the DFT code, 4 runs (168 to 169 atoms): 178 to 749 s each on 16 vCPUs (AMD EPYC, AMD EPYC 9R45, Intel Xeon).", "RPBE single point, with a search for lower electronic states, in the DFT code, 4 runs (168 to 169 atoms): 336 to 449 s each on 16 vCPUs (AMD EPYC, Intel Xeon, Intel Xeon 6975P-C).", "r²SCAN single point, with a search for lower electronic states, in the DFT code (169 atoms): 45 s on one H100.", "PBEsol single point, with a search for lower electronic states, in the DFT code (169 atoms): 30 s on one H100.", "RPBE single point, with a search for lower electronic states, in the DFT code (169 atoms): 31 s on one H100."]}